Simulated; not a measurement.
{"formula": "Sr6As3P", "space_group": "P2_1/c", "property": "Bader charges", "method": {"name": "r²SCAN+rVV10, with Bader's analysis of the density", "program": "our DFT code", "known_error": "In our tests on over 100 crystals, our DFT code's and VASP's mean charges of an element differed by 0.01 e in the median, and by about 0.3 e at most, in perchlorates, where our DFT code's match a calculation with all the electrons."}, "notes": ["A Bader charge is not an oxidation state: in a salt it's usually smaller, and in an alloy it also counts how the atoms share the space.", "Our own script averages the atoms' charges, and gives any maximum of the density on a bond between two like atoms of a non-metal or metalloid to those atoms.", "The remaining notes are on the crystal's structure and ground state.", "The gap in r²SCAN+rVV10 is typically 20 to 30% too narrow, by our tests."], "values": {"mean_charges_e": {"Sr": 1.39, "As": -2.08, "P": -2.1}, "mean_basin_volumes_Å3": {"Sr": 23.0, "As": 52.9, "P": 45.3}}, "structure": {"cell": {"a": 7.658, "b": 8.133, "c": 13.399, "beta": 124.91}, "sites": [["Sr", "4e", 0.1152, 0.1858, 0.4267], ["Sr", "4e", 0.2419, 0.6904, 0.425], ["Sr", "4e", 0.4006, 0.0782, 0.2527], ["As", "2a", 0, 0, 0], ["As", "4e", 0.2246, 0.0746, 0.7497], ["P", "2d", 0.5, 0, 0.5]], "relaxed_in": "r²SCAN+rVV10", "starting_structure": "a calculated one from the Alexandria database"}, "ground_state": {"method": "r²SCAN+rVV10", "program": "our DFT code", "energy_above_hull_meV_per_atom": 50, "magnetic_order": "none"}, "run_times": {"this_property": ["Our DFT code, r²SCAN+rVV10 single point with Bader charges (20 atoms, 60 k-points): 22 s on 16 vCPUs (AMD EPYC)."]}}